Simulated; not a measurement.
{"formula": "CaMgZn", "space_group": "Cmcm", "property": "electric field gradients and quadrupole couplings", "method": {"name": "r²SCAN", "program": "dft", "known_error": "In our tests on 74 crystals, 83 quadrupole couplings of various elements lay typically 10% from the measured ones, and within 25% four times in five, though small ones can be far off."}, "notes": ["The gradients are for atoms at rest. Vzz is the tensor's principal value of largest size. A coupling is the size of eQVzz/h, for the isotope's tabulated quadrupole moment Q (Stone, IAEA, INDC(NDS)-0833, 2021)."], "caution": "Some of these results are doubtful; see the notes after them.", "values": {"sites": {"Ca": {"Vzz_1e21_V_per_m2": 1.08, "asymmetry": 0.51, "isotope": "43Ca", "quadrupole_coupling_size_MHz": 1.07, "highest_NQR_line_MHz": 0.222}, "Mg": {"Vzz_1e21_V_per_m2": 1.18, "asymmetry": 0.11, "isotope": "25Mg", "quadrupole_coupling_size_MHz": 5.7, "highest_NQR_line_MHz": 1.71}, "Zn": {"Vzz_1e21_V_per_m2": -2.67, "asymmetry": 0.17, "Vzz_axis": "along a", "isotope": "67Zn", "quadrupole_coupling_size_MHz": 7.87, "highest_NQR_line_MHz": 2.35}}}, "structure": {"cell": {"a": 4.533, "b": 10.941, "c": 5.933}, "sites": [["Ca", "4c", 0, 0.2942, 0.25], ["Mg", "4a", 0, 0, 0], ["Zn", "4c", 0, 0.5867, 0.25]], "relaxed_in": "r²SCAN", "starting_structure": "a calculated one from the Alexandria database"}, "ground_state": {"method": "r²SCAN", "program": "dft", "energy_above_hull_meV_per_atom": 32, "magnetic_order": "none"}, "notes_on_the_results": {"notes": ["At Ca and Mg, a coarser mesh of k-points may change the gradient by up to a quarter, or by 0.04 × 10²¹ V/m² where it is small.", "The remaining notes are on the crystal's structure and ground state.", "Another structure of this formula, one from Alexandria in space group Pnma, lies 14 meV per atom below the crystal."]}, "run_times": {"this_property": ["r²SCAN single point with electric field gradients (6 atoms, 2,688 k-points): 12 s on 16 vCPUs (Intel Xeon).", "r²SCAN single point with electric field gradients (6 atoms, 1,280 k-points): 16 s on 4 vCPUs (Intel Xeon).", "Together these used 4.3 vCPU-minutes."]}}